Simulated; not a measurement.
{"formula": "Ge3N4", "space_group": "P31c", "property": "point defect", "of": {"defect": "Nd on Ge's site", "site": ["Ge", "6c", 0.0823, 0.5115, 0]}, "method": {"name": "r²SCAN supercell at one k-point, searched from several starting structures in PBEsol, corrected for its size, and set against HSE06's band edges, with the 4f electrons of Nd held in the core, as many as Nd³⁺ has", "program": "VASP 6.6.1, with our DFT code for the band edges and the permittivity, and pydefect 0.10.1 for the correction", "known_error": "This sort of defect wasn't checked systematically, but donors' levels deeper than 0.1 eV were 0.4 eV from measured ones on average, and anion vacancies' 0.6 eV; any level at which the 4f shell of Nd gains or loses an electron is missing, and so is any charge that needs one, and localised holes were up to 0.8 eV too deep; formation energies were 0.5 eV off for Schottky and Frenkel pairs, nearly all in halides, and a like calculation of neutral oxygen vacancies was 0.8 eV off."}, "notes": ["The remaining notes are on the crystal's structure and ground state.", "The gap in r²SCAN is typically 20 to 30% too narrow, by our tests."], "caution": "Some of these results are doubtful; see the notes after them.", "values": {"host_band_gap_eV": 3.8, "stable_charges": [3, 0, -1], "transition_levels": [{"charges": "+3/0", "above_valence_band_eV": null, "below_conduction_band_eV": null}, {"charges": "0/-1", "above_valence_band_eV": 1.04, "below_conduction_band_eV": 2.75, "kind": "hole localised at the defect"}], "formation_energy_with_fermi_level_at_valence_band_top_eV": {"+3": 2.87, "+2": 3.58, "+1": 4.93, "0": 4.63, "-1": 5.68}, "formation_energy_with_fermi_level_in_mid_gap_eV": 3.78, "growth_for_these_energies": {"chemical_potentials_from_elements_at_0_K_eV": {"Nd": -3.38, "Ge": 0.0}, "in_equilibrium_with": ["elemental Ge", "solid Nd₃Ge₆N₁₁ (structure by analogy)"]}, "unpaired_electrons_outside_4f_shells": {"+3": 0, "0": 1, "-1": 0}, "capture_of_a_carrier": {"charge_before": 0, "captures": "electron", "zero_phonon_line_eV": 2.75, "relaxation_energy_eV": 0.72, "mean_phonon_energy_meV": 57, "huang_rhys_factor": 12.7, "classical_barrier_to_nonradiative_capture_eV": 1.42, "emission_peak_if_radiative_eV": 2.03, "emission_width_at_300_K_eV": 0.53}}, "structure": {"cell": {"a": 8.215, "c": 5.94}, "sites": [["Ge", "6c", 0.0823, 0.5115, 0], ["Ge", "6c", 0.0859, 0.8326, 0.2963], ["N", "2a", 0, 0, 0.2972], ["N", "2b", "1/3", "2/3", 0.9391], ["N", "6c", 0.0032, 0.6835, 0.0428], ["N", "6c", 0.0447, 0.3884, 0.2722]], "relaxed_in": "r²SCAN", "starting_structure": "a calculated one from the Materials Project"}, "ground_state": {"method": "r²SCAN", "program": "our DFT code", "energy_above_hull_meV_per_atom": 0, "magnetic_order": "none"}, "notes_on_the_results": {"notes": ["Charges from +3 to −1 were calculated, in a supercell of 84 atoms whose images lie 10.1 Å apart. There, at one mean-value k-point, away from Γ, VASP relaxed 17 defect structures with PBEsol, and then, with r²SCAN, the best at each charge that the defect held. A relaxation stops, often at its first step in the second functional, once it is predicted to gain under 4 meV more in the first or 8 meV in the second, and that gain is counted. One that runs out of steps may have up to 50 meV left. The size correction (after Kumagai and Oba) uses a static permittivity of 9.1 to 9.2 by axis. Of two sites it is on the one that is lowest at a charge of −1, by 0.36 eV in PBEsol. Its other charges were started only there, and on another site its levels may differ.", "Aligned by the mean electrostatic potential, HSE06's valence-band top lies 0.63 eV below r²SCAN's, and its conduction-band bottom 0.32 eV above r²SCAN's, whose gap is 2.84 eV with the supercell's settings. Unless it is said below, a deep level stays put while those edges move, so its depth changes by that edge's shift.", "The level (+3/0) isn't settled, since if the localised hole comes out too deep, it comes out too near the valence band. The crossing (+3/−1) doesn't depend on that, and lies 0.70 eV above the valence-band top. At the level (0/−1) the hole is localised on a single N (one with 2 Ge and 1 Nd neighbours). Its energy is taken from the orbital that it empties, in the distorted cell with that orbital filled, since r²SCAN would spread it out, and moves with the valence-band top from r²SCAN to HSE06.", "At a charge of −1, it has 4 N at 2.24 to 2.28 Å, where Ge had 4 N at 1.84 Å, and lies 0.3 Å off the site, and one N atom has moved 0.7 Å away from the defect's site. At a charge of +3, it has 4 N at 2.14 to 2.51 Å, where Ge had 4 N at 1.84 Å (of which 1 N is now 3.10 Å away), and lies 1.4 Å off the site, and one N atom has moved 1.8 Å off its site, and two N have formed a bond of 1.25 Å. At a charge of 0 the defect has the localised hole. 48% of its orbital is on one N, with 14% on one Nd and 19% in all on two more N nearby. The first N's 2 bonds to Ge, of 1.80 Å, lengthen by 0.06 Å, and its bond to Nd, of 2.26 Å, shortens by 0.02 Å.", "By these energies the crystal can't form from N₂ at 1000 K and 1 bar (−1.03 eV for N), so the growth that needs the least of that gas is taken, whether or not it is the best.", "At a charge of 0 the defect can capture an electron from the conduction-band bottom, which frees 2.75 eV. The atoms then move, by 3.7 amu^½ Å in mass-weighted distance, and give 0.72 eV to phonons, so the emission peaks at 2.03 eV. Of that relaxation, 0.20 eV is the correction for the cell's size, mostly for the ions' polarisation beyond it. The motion and its forces are only those within the cell. By the forces that set off that motion, the phonons' mean energy is 57 meV, and so the Huang–Rhys factor is 13. That makes the band 0.48 eV wide at half its height in the cold, and 0.53 eV at 300 K. The two states' parabolas cross 1.4 eV up, which is the classical barrier to capture without light. Any error in HSE06's gap passes into these energies. Stiff modes rule the phonons' mean energy, so the Huang–Rhys factor is a lower bound. This isn't the light of a transition within Nd's own d or f shells, which wasn't calculated. In our tests in GaN, this method's emission peaks were 0.15 to 0.9 eV too low.", "At a charge of −1 at least one starting structure didn't settle, or rearranged the whole cell, and is left out. The 4f electrons of Nd are held in the core, so any band edge, level or trapping that they would bring is left out.", "By this method a hole also traps itself in the perfect crystal, by perhaps 0.27 eV, so no more than the rest of its depth binds it to the defect.", "These numbers aren't settled, and are only for information. Counted from the valence-band top, the runs put the level (+3/0) at 0.59 eV.", "The supercell's shape and volume were held, and the strain around this Nd reaches its images, so the formation energies may be too high or too low.", "The size correction reaches 1.6 eV, so the energy at a charge of +3 is less sure. This Nd has no valence electron left to give once the defect's charge is −1, so at +3 the further holes are on the host's atoms. Only the nearest neighbours are listed, so longer bonds may be left out. HSE06 often makes so wide a gap too narrow, by a few tenths of an eV or, in the widest, by over 2 eV, so levels may lie further from one edge or both than is given, and one just inside the true gap may be missed. The edges' error also passes into the formation energies of charged states, and of those with a shallow or localised carrier."]}, "run_times": {"this_property": ["Our DFT code, r²SCAN single point (28 atoms, 36 k-points): 20 s on 4 vCPUs (AMD EPYC).", "Our DFT code, HSE06 single point with band energies (28 atoms, 36 k-points, bands at 1 k-point): 1.8 min on 16 vCPUs (AMD EPYC).", "Our DFT code, r²SCAN single point with band energies (28 atoms, 80 k-points, bands at 4 k-points): 23 s on 4 vCPUs (AMD EPYC).", "Our DFT code, r²SCAN DFPT Γ-point phonons, permittivity and Born charges with their ground state (28 atoms, 80 k-points, further k-points of its own for the field's response): 2.8 min on 16 vCPUs (AMD EPYC).", "pydefect, finite-size charge corrections, 24 runs: 2 to 6 s each on 4 vCPUs (AMD EPYC), summing to 69 s.", "Its runs, timed or not, include those on the perfect crystal, and any on an element, but not those behind its hull of competing phases."]}}